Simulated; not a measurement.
{"formula": "Fe2RuGa", "space_group": "P4/mmm", "property": "Mössbauer parameters", "of": {"nucleus": "99Ru"}, "method": {"name": "r²SCAN", "program": "dft", "known_error": "In our tests its isomer shifts missed 11 measured ones by 0.06 mm/s on average, of a range of 1.9."}, "notes": ["The parameters are for atoms at rest. Velocities are for the γ ray of 89.4 keV. The coupling is eQVzz, for the excited level's tabulated quadrupole moment Q of +231 mb (Stone, IAEA, INDC(NDS)-0833, 2021).", "The hyperfine field rests on the calculated magnetic order, leaves out its orbital and dipolar parts, which can be as large, and isn't given as a value. In our tests on two oxides, with parallel spins, it was 0.9 and 2.9 times the measured one.", "The isomer shift is against Ru metal, from the density at the nucleus by a straight line that is fitted to the measured shifts of 11 sites. Four of those are complex ions, which we calculated in salts of our own choice. We haven't compared this nucleus's calculated couplings with measured ones.", "The gradients are those of the magnetic state, whose order, uneven filling of the orbitals or slight distortion can give a site a gradient or an asymmetry that the structure's symmetry forbids.", "The remaining notes are on the crystal's structure and ground state.", "r²SCAN puts the magnetic metals Cr, Fe and Co too low in energy beside many of their compounds, so one that has been made can seem unstable, most of all where that element is among its competing phases.", "r²SCAN can give a metal moments that are too large, or that the real one lacks, and can choose the wrong order."], "caution": "The crystal's structure or ground state is in some doubt; see the notes after the results.", "values": {"sites": {"Ru": {"isomer_shift_mm_per_s": -0.35, "quadrupole_coupling_mm_per_s": -0.67, "Vzz_1e21_V_per_m2": -8.64, "asymmetry": 0, "Vzz_axis": "along c", "contact_hyperfine_field_T": null}}}, "structure": {"cell": {"a": 3.646, "c": 3.917}, "sites": [["Fe", "2e", 0, 0.5, 0.5], ["Ru", "1a", 0, 0, 0], ["Ga", "1c", 0.5, 0.5, 0]], "relaxed_in": "r²SCAN", "starting_structure": "a calculated one from the Alexandria database"}, "ground_state": {"method": "r²SCAN", "program": "dft", "energy_above_hull_meV_per_atom": 46, "magnetic_order": "ferromagnetic"}, "notes_on_the_results": {"notes": ["At Ru the calculation gives a contact hyperfine field of −55.9 T, counted as positive along the crystal's net spin moment.", "By Löwdin's projections, Ru's d orbitals hold 7.53 electrons, and dxy + dx²−y² − (dxz + dyz)/2 − dz² is −0.06, with z along the axis of Vzz. These counts move charge from anions to cations, so they compare only between sites with like neighbours, and to about 0.03 electron. A positive imbalance makes Vzz more positive, but uneven p orbitals, which aren't counted, often outweigh it.", "The remaining notes are on the crystal's structure and ground state.", "The ground state leaves out spin–orbit coupling, which is strong on Ru, and can change or remove the moments, and with them the order and any gap."]}, "run_times": {"this_property": ["r²SCAN single point with electric field gradients, 2 runs (4 atoms, spin-polarised): 50 s (7,168 k-points) and 80 s (19,360 k-points) on 16 vCPUs (Intel Xeon).", "r²SCAN single point (4 atoms, 3,888 k-points, spin-polarised): 2.7 min on 4 vCPUs (Intel Xeon).", "Together these used 45 vCPU-minutes."]}}